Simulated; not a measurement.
{"formula": "NaEu(C2O4)(SO3)·3H2O", "space_group": "P-1", "property": "band gap", "method": {"name": "HSE06, without phonons or spin–orbit coupling", "program": "dft", "known_error": "We have no test on trivalent europium, whose empty 4f level may set the gap, and in our tests on three chalcogenides of divalent europium, whose gaps start from 4f levels, HSE06 was 1 to 1.5 eV narrower than the measured gap."}, "notes": ["The least direct gap is taken within one spin.", "HSE06's band edges were sought on its k-mesh, at points where the ground state's bands lie at or near their edges, and where its own levels pointed to a narrower gap. So a place that symmetry doesn't fix is usually taken from those bands, and is only rough.", "HSE06 with spin–orbit coupling isn't set up here for magnets.", "Spin–orbit coupling, which is left out, splits a partly filled f shell, and may change this gap markedly.", "Coordinates of k are in the reciprocal axes of the conventional cell.", "The remaining notes are on the crystal's structure and ground state.", "r²SCAN puts Eu's filled 4f levels too high, which narrows the gap of a compound of divalent Eu or closes it, and its volume can be 5% too small. It also binds trivalent Eu too weakly, by about 0.6 eV for each Eu atom beyond its usual error, in our test against measurement.", "r²SCAN+rVV10 can choose the wrong magnetic order, or give one to a crystal that really has none."], "caution": "The crystal's structure or ground state is in some doubt; see the notes after the results.", "structure": {"cell": {"a": 6.279, "b": 8.388, "c": 9.484, "alpha": 89.16, "beta": 72.04, "gamma": 69.47}, "sites": [["Na", "2i", 0.2387, 0.4653, 0.0651], ["Eu", "2i", 0.3748, 0.1283, 0.3378], ["H", "2i", 0.0425, 0.2078, 0.9594], ["H", "2i", 0.1152, 0.7162, 0.8754], ["H", "2i", 0.0734, 0.0287, 0.7517], ["H", "2i", 0.1568, 0.1806, 0.7154], ["H", "2i", 0.4254, 0.6925, 0.1959], ["H", "2i", 0.4946, 0.4926, 0.7515], ["C", "2i", 0.0047, 0.4702, 0.5766], ["C", "2i", 0.4709, 0.9197, 0.0232], ["S", "2i", 0.2617, 0.7678, 0.55], ["O", "2i", 0.0028, 0.6977, 0.9648], ["O", "2i", 0.0054, 0.8847, 0.6348], ["O", "2i", 0.11, 0.42, 0.3129], ["O", "2i", 0.1284, 0.3157, 0.577], ["O", "2i", 0.1712, 0.0848, 0.778], ["O", "2i", 0.3746, 0.7029, 0.6727], ["O", "2i", 0.3888, 0.8929, 0.4837], ["O", "2i", 0.4055, 0.9065, 0.1604], ["O", "2i", 0.4711, 0.5711, 0.1667], ["O", "2i", 0.4935, 0.8152, 0.9215]], "relaxed_in": "r²SCAN+rVV10", "starting_structure": "a measured one from the Crystallography Open Database"}, "values": {"band_gap_eV": 2.2, "gap_type": "indirect, but nearly direct", "valence_top_at": "zone-boundary point k = (0, 0.5, 0)", "conduction_bottom_at": "zone-boundary point k = (0.5, 0.5, 0)", "least_direct_gap_eV": 2.22, "least_direct_gap_at": "near k = (0.17, 0.25, −0.08)", "band_gap_with_spin_orbit_eV": null}, "ground_state": {"method": "r²SCAN+rVV10", "program": "dft", "energy_above_hull_meV_per_atom": 64, "band_gap_eV": 0.12, "magnetic_order": "ferromagnetic", "kind_of_order_is_decided_in_this_method": false}, "notes_on_the_results": {"notes": ["Both edges belong to the majority spin.", "The remaining notes are on the crystal's structure and ground state.", "Its Eu has a moment of about 6 μB, which marks it as trivalent, or nearly so. The real trivalent ion has no moment in its ground state, since its orbital moment, which is left out here, cancels its spin. r²SCAN+rVV10 also puts its one empty majority-spin 4f level at or just above the Fermi level, which closes any real gap or makes it far too narrow.", "The magnetic order is undecided, since the lowest states are too close to rank with confidence."]}, "run_times": {"this_property": ["HSE06 single point with band energies (42 atoms, 18 k-points, bands at 8 k-points, spin-polarised): 3.0 min on 16 vCPUs (AMD EPYC)."]}}